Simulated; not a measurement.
{"formula": "Cs2SnI6", "space_group": "Fm-3m", "property": "phonon spectrum", "method": {"name": "harmonic phonons by finite displacements in r²SCAN+rVV10", "program": "The DFT code for the forces and phonopy 4.13 for the interpolation, with our own scripts for the force constants and sums", "known_error": "In our tests of r²SCAN on insulators without moments, the highest optical frequency at Γ, without any longitudinal shift, was typically 1.3% from the measured one (91 crystals) and the entropy at 298 K 1.2% (62), with nine in ten within about 6 and 4%, but one soft polar mode was 30% too low."}, "notes": ["The force constants are from frozen waves at 3 distinct wavevectors, on a superlattice that is at least 16 Å across. The softest waves were calculated again with more k-points.", "The band gap in r²SCAN+rVV10 is too small for Born charges, so the LO–TO splitting is left out near Γ, and the top of each band of modes may be too low. So may the highest frequency, and any gap between the bands may be too wide or not be real.", "The sums over the modes are given whether or not the crystal survives to each temperature, and leave out anharmonicity and thermal expansion.", "An instability between the calculated wavevectors could be missed, as could a weak one to a uniform strain.", "The Debye temperature is that of a Debye spectrum with the same mean frequency, and can lie far from the usual one, which rests on the sound waves.", "The dispersion's lines are in the reciprocal axes of the conventional cell, and run from Γ up to the wave that doubles the primitive cell. A point with * is interpolated, which is least sure for the lowest branches, and can make a real mode imaginary. Without the LO–TO splitting, its longitudinal modes may be too low at ζ = 0, and any interpolated point is less sure.", "The values leave out spin–orbit coupling."], "caution": "Some of these results are doubtful; see the notes after them.", "values": {"has_imaginary_modes": false, "highest_frequency_cm-1": 178, "optical_frequencies_at_gamma_cm-1": [14, 14, 14, 40, 40, 40, 45, 45, 45, 53, 53, 53, 77, 77, 77, 84, 84, 84, 94, 94, 128, 162, 162, 162], "frequencies_at_zone_boundary_cm-1": {"X": [17, 31, 31, 32, 32, 41, 43, 43, 43, 47, 47, 50, 54, 56, 56, 68, 68, 76, 79, 80, 80, 95, 116, 124, 161, 161, 161], "L": [20, 20, 26, 26, 29, 43, 43, 43, 44, 44, 45, 47, 49, 58, 58, 73, 73, 73, 77, 77, 88, 103, 103, 125, 155, 155, 178]}, "dispersion_cm-1": {"(ζ, 0, 0)": {"ζ = 0": [0, 0, 0, 14, 14, 14, 40, 40, 40, 45, 45, 45, 53, 53, 53, 77, 77, 77, 84, 84, 84, 94, 94, 128, 162, 162, 162], "ζ = 1/2*": [16, 20, 20, 27, 27, 28, 40, 40, 41, 45, 45, 50, 53, 54, 54, 73, 73, 77, 81, 83, 83, 94, 105, 125, 162, 162, 163], "ζ = 1": [17, 31, 31, 32, 32, 41, 43, 43, 43, 47, 47, 50, 54, 56, 56, 68, 68, 76, 79, 80, 80, 95, 116, 124, 161, 161, 161]}, "(ζ, ζ, 0)": {"ζ = 0": [0, 0, 0, 14, 14, 14, 40, 40, 40, 45, 45, 45, 53, 53, 53, 77, 77, 77, 84, 84, 84, 94, 94, 128, 162, 162, 162], "ζ = 1/2*": [18, 25, 27, 29, 29, 37, 39, 43, 43, 45, 46, 47, 53, 54, 59, 73, 73, 73, 76, 82, 84, 103, 103, 125, 154, 162, 171], "ζ = 1": [17, 31, 31, 32, 32, 41, 43, 43, 43, 47, 47, 50, 54, 56, 56, 68, 68, 76, 79, 80, 80, 95, 116, 124, 161, 161, 161]}, "(ζ, ζ, ζ)": {"ζ = 0": [0, 0, 0, 14, 14, 14, 40, 40, 40, 45, 45, 45, 53, 53, 53, 77, 77, 77, 84, 84, 84, 94, 94, 128, 162, 162, 162], "ζ = 1/4*": [13, 13, 22, 22, 22, 29, 40, 40, 42, 45, 45, 48, 50, 55, 55, 75, 75, 75, 81, 81, 86, 98, 98, 126, 159, 159, 171], "ζ = 1/2": [20, 20, 26, 26, 29, 43, 43, 43, 44, 44, 45, 47, 49, 58, 58, 73, 73, 73, 77, 77, 88, 103, 103, 125, 155, 155, 178]}}, "density_of_states": {"bin_width_cm-1": 10, "percent_of_modes": [0, 3, 11, 9, 21, 11, 1, 15, 6, 3, 4, 1, 4, 0, 0, 5, 5, 1]}, "mean_frequency_cm-1": 69, "mean_frequency_by_element_cm-1": {"Cs": 43, "Sn": 127, "I": 68}, "debye_temperature_of_the_mean_frequency_K": 133, "widest_gap_cm-1": 26, "branch_groups": [{"branches": 15, "range_cm-1": [0, 59], "kinetic_energy_percent": {"I": 58, "Cs": 39}}, {"branches": 6, "range_cm-1": [68, 88], "kinetic_energy_percent": {"I": 89}}, {"branches": 2, "range_cm-1": [94, 116], "kinetic_energy_percent": {"I": 99}}, {"branches": 1, "range_cm-1": [124, 128], "kinetic_energy_percent": {"I": 100}}, {"branches": 3, "range_cm-1": [154, 178], "kinetic_energy_percent": {"Sn": 66, "I": 34}}], "zero_point_energy_meV_per_atom": 12.9, "vibrational_free_energy_meV_per_atom": {"50 K": 9, "100 K": -3, "200 K": -44, "298 K": -98, "600 K": -306, "1000 K": -642}, "vibrational_entropy_J_per_K_mol_atoms": {"50 K": 16.5, "100 K": 30.7, "200 K": 47.1, "298 K": 56.8, "600 K": 74.2, "1000 K": 86.9}, "isochoric_heat_capacity_J_per_K_mol_atoms": {"50 K": 18.0, "100 K": 22.5, "200 K": 24.3, "298 K": 24.6, "600 K": 24.9, "1000 K": 24.9}, "isochoric_specific_heat_at_298_K_J_per_g_K": 0.193, "mean_on_site_force_constant_N_per_m": {"Cs": 15, "Sn": 131, "I": 45}, "rms_displacement_along_one_axis_at_298_K_Å": {"Cs": 0.196, "Sn": 0.138, "I": 0.189}, "rms_displacement_along_one_axis_at_0_K_Å": {"Cs": 0.056, "Sn": 0.041, "I": 0.052}}, "structure": {"cell": {"a": 11.613}, "sites": [["Cs", "8c", 0.25, 0.25, 0.25], ["Sn", "4a", 0, 0, 0], ["I", "24e", 0.2474, 0, 0]], "relaxed_in": "r²SCAN+rVV10", "starting_structure": "a measured one from the Crystallography Open Database"}, "ground_state": {"method": "r²SCAN+rVV10", "program": "dft", "energy_above_hull_meV_per_atom": 0, "magnetic_order": "none"}, "notes_on_the_results": {"notes": ["With so small a gap the electrons are smeared by 0.15 eV, as a metal's are, which can put some of them across it.", "The zone's boundary is listed only where a wave doubles the cell. The softest mode there has 100% of its kinetic energy on I, and moves the atoms mostly across the wavevector. I moves furthest.", "The remaining notes are on the crystal's structure and ground state.", "In r²SCAN+rVV10, a gap as narrow as this crystal's is often half the real one, or less."]}, "run_times": {"this_property": ["r²SCAN+rVV10 single point, 2 runs (9 atoms): 20 s (6×6×6 k-mesh) and 26 s (8×8×8 k-mesh) on 4 vCPUs (Intel Xeon).", "r²SCAN+rVV10 single point, 18 runs: from 19 s (9 atoms, 6×6×6 k-mesh) to 5.0 min (18 atoms, 256 k-points) on 16 vCPUs, summing to 31 min.", "phonopy, phonon spectrum and thermal properties from given force constants (9 atoms): 2 s on 4 vCPUs (AMD EPYC).", "phonopy, phonon density of states from given force constants (9 atoms): 2 s on 4 vCPUs (AMD EPYC).", "phonopy, phonon dispersion from given force constants (9 atoms): 2 s on 4 vCPUs (Intel Xeon).", "Together these used 8.2 vCPU-hours."]}}